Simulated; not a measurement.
{"formula": "NbCoRuPt", "space_group": "Pmmm", "property": "relaxed structure and formation energy", "method": {"name": "r²SCAN", "program": "dft", "known_error": "On magnetic metals in our tests, it missed measured formation enthalpies by 0.08 eV per atom and volumes by 2% on average. Its competing phases and elements may have used any of our builds. Put on one zero, their energies agreed within 0.13 meV per atom in nine of ten, but about one magnetic run in fifty ended in another state."}, "notes": ["A learned potential took the relaxation's first steps, and DFT finished it. No distortion of lower symmetry was looked for, except any that an order of spins or orbitals brings, so the crystal may be unstable against one.", "The values with spin–orbit coupling rest on a further run, with no atom moved and the spins started along c. All the others leave it out.", "The hull is built from a list of measured and predicted phases of these elements, in the same method. Most of those were relaxed by a learned potential and then loosely by DFT, which in a few left the potential's cell as it was.", "In our tests the cohesive energies of 22 transition metals missed by 0.4 eV per atom on average, and a compound carries its elements' errors in proportion.", "The states at the Fermi level are averaged over about 0.1 eV.", "Our list of phases has no other structure of this formula, so none was compared.", "r²SCAN puts the magnetic metals Cr, Fe and Co too low in energy beside many of their compounds, so one that has been made can seem unstable, most of all where that element is among its competing phases. In our tests, the formation energies of CoSb, Co₂P, Zr₂Co, HfCo₂, FeGe, FeSi and Cr₃Si lay about 0.1 to 0.2 eV per atom above measured ones, but those of Pt's alloys with Cr or Fe (CrPt₃, FePt, FePt₃ and Fe₃Pt) lay about as far below.", "r²SCAN can give a metal moments that are too large, or that the real one lacks, and can choose the wrong order."], "structure": {"cell": {"a": 3.833, "b": 3.743, "c": 3.966}, "sites": [["Nb", "1a", 0, 0, 0], ["Co", "1d", 0.5, 0, 0.5], ["Ru", "1f", 0.5, 0.5, 0], ["Pt", "1g", 0, 0.5, 0.5]], "relaxed_in": "r²SCAN", "before_relaxation": {"source": "a calculated one from the Alexandria database", "space_group": "Pmmm", "cell": {"a": 3.774, "b": 3.821, "c": 3.974}, "sites": [["Nb", "1a", 0, 0, 0], ["Co", "1d", 0.5, 0, 0.5], ["Ru", "1f", 0.5, 0.5, 0], ["Pt", "1g", 0, 0.5, 0.5]]}}, "values": {"formation_energy_eV_per_atom": -0.383, "energy_above_hull_meV_per_atom": 45, "cohesive_energy_eV_per_atom": 6.17, "band_gap_eV": 0.0, "states_at_fermi_level_per_eV_per_atom": 0.49, "unenhanced_sommerfeld_coefficient_mJ_per_K2_per_mol_of_atoms": 1.15, "density_g_per_cm3": 13.07, "volume_Å3_per_atom": 14.23, "magnetic_order": "antiferromagnetic", "kind_of_order_is_decided_in_this_method": true, "net_moment_μB_per_formula_unit": 0.0, "formation_energy_with_spin_orbit_eV_per_atom": -0.382, "band_gap_with_spin_orbit_eV": 0.0, "states_at_fermi_level_with_spin_orbit_per_eV_per_atom": 0.5, "dimensions_of_bonding": 3, "is_polar": false, "nearest_neighbours_Å": {"Co–Pt": 2.68, "Nb–Ru": 2.68}, "neighbours": {"Nb": "4 Ru at 2.68 Å, 4 Pt at 2.73 Å and 4 Co at 2.76 Å [cuboctahedron]", "Co": "4 Pt at 2.68 Å, 4 Ru at 2.73 Å and 4 Nb at 2.76 Å [cuboctahedron]", "Ru": "4 Nb at 2.68 Å, 4 Co at 2.73 Å and 4 Pt at 2.76 Å [cuboctahedron]", "Pt": "4 Co at 2.68 Å, 4 Nb at 2.73 Å and 4 Ru at 2.76 Å [cuboctahedron]"}, "shortest_distances_of_other_pairs_Å": {"Nb–Nb": 3.74, "Co–Co": 3.74, "Ru–Ru": 3.74, "Pt–Pt": 3.74}, "lowest_mixture_of_other_formulas": [{"formula": "NbRuPt", "space_group": "Cmmm", "share_of_atoms": 0.75, "formation_energy_eV_per_atom": -0.571, "structure_is_from": "our own calculations"}, {"formula": "Co", "share_of_atoms": 0.25}], "energy_above_that_mixture_meV_per_atom": 45}, "notes_on_the_results": {"notes": ["The formation energy is relative to bcc Nb, ferromagnetic fcc Co (lower in r²SCAN than its usual form), hcp Ru and fcc Pt."]}, "run_times": {"relaxation_and_ground_state": ["The learned potential PET-OMat, first guess at the structure, which DFT may not use (4 atoms): 9 s on 4 vCPUs (AMD EPYC).", "r²SCAN single point, 17 runs: from 9 s (4 atoms, 150 k-points, spin-polarised) to 30 s (8 atoms, 294 k-points, spin-polarised, light settings) on 4 vCPUs (Intel Xeon), summing to 5.3 min.", "r²SCAN single point (8 atoms, 1,872 k-points, spin-polarised): 41 s on 16 vCPUs (Intel Xeon).", "r²SCAN relaxation, 5 runs (spin-polarised, 5 steps): from 12 s (8 atoms, 320 k-points) to 37 s (4 atoms, 3,744 k-points) on 16 vCPUs (Intel Xeon), summing to 1.9 min.", "r²SCAN single point with band energies (8 atoms, 1,872 k-points, bands at 283 k-points, spin-polarised): 33 s on 16 vCPUs (Intel Xeon).", "r²SCAN single point with density of states (8 atoms, 216 k-points, 1,728-point k-mesh for the density of states, spin-polarised): 16 s on 16 vCPUs (Intel Xeon).", "r²SCAN+SOC single point with density of states (8 atoms, 216 k-points, 1,728-point k-mesh for the density of states): 44 s on 16 vCPUs (Intel Xeon).", "Together these used 88 vCPU-minutes."]}}